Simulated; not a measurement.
{"formula": "CaCo(SO4)2", "space_group": "C2/m", "property": "electronic permittivity and Born charges", "method": {"name": "HSE06 perturbation theory, with the ions held, on the structure from r²SCAN+U (U = 2.3 eV on Co), in its magnetic order and averaged over that order's domains", "program": "dft", "known_error": "In our tests of HSE06 on 15 magnetic insulators, beside four in which it gave no value or didn't finish, the electronic permittivity was typically 6% from the measured one, and no crystal's mean error was much over 10%, except in two compounds of Eu, whose values were 20 and 51% too high."}, "notes": ["The indices and the reflectance, at normal incidence, hold well below the gap and above the vibrations, and the polarisability is by Clausius and Mossotti's relation. A single permittivity is a mean over directions, and the single index and the reflectance follow from the mean electronic permittivity. The principal indices are listed lowest first, and the birefringence is their spread.", "Tensors have x along a and y in the plane of a and b, and a Born tensor is that of the atom at its site's listed position, with a row for each direction of the field. An element's sites are numbered in the structure's order.", "The structure's stability wasn't tested in HSE06.", "The remaining notes are on the crystal's structure and ground state.", "In our tests on oxides, the gap in r²SCAN with a U missed measured ones by 0.5 eV on average, and was about as often too wide as too narrow.", "r²SCAN+U can choose the wrong magnetic order, or give one to a crystal that really has none."], "values": {"electronic_permittivity": 2.63, "refractive_index": 1.62, "principal_refractive_indices": [1.614, 1.624, 1.628], "birefringence": 0.014, "reflectance_below_the_gap": 0.056, "electronic_polarisability_Å3_per_formula_unit": 12.5, "electronic_permittivity_tensor": [[2.63, 0, 0.01], [0, 2.65, 0], [0.01, 0, 2.61]], "born_charges_e": [{"site": "Ca", "mean": 2.56, "tensor": [[2.43, 0, 0.22], [0, 2.47, 0], [-0.32, 0, 2.76]]}, {"site": "Co", "mean": 2.43, "tensor": [[2.65, 0, -0.25], [0, 2.49, 0], [0.39, 0, 2.15]]}, {"site": "S", "mean": 3.79, "tensor": [[3.71, 0, 0.28], [0, 4.05, 0], [-0.12, 0, 3.6]]}, {"site": "O1", "mean": -1.49, "tensor": [[-1.92, 0, -0.85], [0, -0.95, 0], [-0.73, 0, -1.59]]}, {"site": "O2", "mean": -1.53, "tensor": [[-1.63, 0, 0.55], [0, -1.06, 0], [0.7, 0, -1.9]]}, {"site": "O3", "mean": -1.63, "tensor": [[-1.35, -0.78, 0.02], [-0.76, -2.26, 0.09], [0.06, 0.09, -1.28]]}]}, "structure": {"cell": {"a": 8.007, "b": 5.241, "c": 7.084, "beta": 92.75}, "sites": [["Ca", "2a", 0, 0, 0], ["Co", "2c", 0, 0, 0.5], ["S", "4i", 0.3626, 0, 0.7297], ["O", "4i", 0.248, 0, 0.5631], ["O", "4i", 0.2797, 0, 0.9103], ["O", "8j", 0.0294, 0.2675, 0.2745]], "relaxed_in": "r²SCAN+U (U = 2.3 eV on Co)", "starting_structure": "a calculated one from the Alexandria database"}, "ground_state": {"method": "r²SCAN+U", "program": "dft", "energy_above_hull_meV_per_atom": 17, "magnetic_order": "antiferromagnetic"}, "run_times": {"this_property": ["HSE06 single point (24 atoms, 12 k-points, spin-polarised): 4.2 min on 16 vCPUs (Intel Xeon).", "HSE06 DFPT permittivity and Born charges with their ground state (24 atoms, 12 k-points, further k-points of its own for the field's response, spin-polarised): 4.0 min on 32 vCPUs (Intel Xeon).", "Together these used 3.3 vCPU-hours."]}}